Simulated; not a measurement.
{"formula": "RbReH2Cl8", "space_group": "P-1", "property": "one free layer's structure and bands, and the energy to peel it off the crystal", "method": {"name": "r²SCAN+rVV10, with HSE06 for the gap that is marked so", "program": "dft", "known_error": "Layers with moments or a Hubbard U are all but untested against measurement, and in our tests of r²SCAN+rVV10 on others its exfoliation energies lay within the wide scatter of measurements for three crystals and 35% under the one measurement for a fourth, the gaps of 11 monolayers were on average a fifth narrower than tunnelling spectra give on a substrate (which itself narrows them), and the ionisation energies of three dichalcogenides were within 0.15 eV of the usual values on a substrate, so that with the narrow gaps their affinities came out 0.4 to 0.6 eV too large, while wide-gap BN's ionisation energy was 1.5 eV too small. Those tests were all without HSE06."}, "notes": ["Here k is in the reciprocal vectors of the layer's cell.", "The layer's other figures leave out spin–orbit coupling.", "The free layer keeps the order of spins that it has within the crystal, and no other was tried.", "The shortest contact between the crystal's layers is H–Cl.", "The layer was relaxed with about 14 Å of vacuum between its images, keeping its symmetry, and wasn't tested for distortions or unstable vibrations. Its cell is converged to about 0.3% by its stress, with any steps made between relaxations in fixed cells.", "The space group and the ground state are the bulk crystal's, as are the sizes of the errors in the later notes, though their warnings about the method hold for the layer too.", "The remaining notes are on the crystal's structure and ground state.", "Without a U, the gap in r²SCAN+rVV10 of a compound with moments on an open d shell can be several times too narrow.", "The magnetic orders were compared without spin–orbit coupling, which is strong on Re, and can change which is lowest.", "r²SCAN+rVV10 can choose the wrong magnetic order, or give one to a crystal that really has none."], "caution": "Some of these results are doubtful; see the notes after them.", "structure": {"free_layer": {"layer_group_in_its_standard_setting": "p-1", "cell": {"a": 6.036, "b": 8.87, "gamma": 101.96}, "columns": ["element", "x", "y", "height_Å", "moment_within_its_sphere_μB"], "atoms": [["Rb", 0.0, 0.0, 0.0, 0.0], ["Re", 0.0, 0.5, 0.0, 1.19], ["H", 0.4219, 0.762, -1.573, 0.0], ["H", 0.5781, 0.238, 1.573, 0.0], ["Cl", 0.4753, 0.9099, -1.78, 0.0], ["Cl", 0.8839, 0.6637, -1.522, 0.03], ["Cl", 0.3157, 0.4983, -1.289, 0.01], ["Cl", 0.7981, 0.2906, -1.215, 0.07], ["Cl", 0.2019, 0.7094, 1.215, 0.07], ["Cl", 0.6843, 0.5017, 1.289, 0.01], ["Cl", 0.1161, 0.3363, 1.522, 0.03], ["Cl", 0.5247, 0.0901, 1.78, 0.0]], "relaxed_in": "r²SCAN+rVV10"}, "bulk_crystal": {"cell": {"a": 6.012, "b": 6.017, "c": 8.885, "alpha": 76.97, "beta": 77.71, "gamma": 78}, "sites": [["Rb", "1a", 0, 0, 0], ["Re", "1b", 0, 0, 0.5], ["H", "2i", 0.4733, 0.7069, 0.2711], ["Cl", "2i", 0.0812, 0.2547, 0.6309], ["Cl", "2i", 0.1662, 0.2126, 0.2629], ["Cl", "2i", 0.3538, 0.7709, 0.5243], ["Cl", "2i", 0.5319, 0.6897, 0.1238]], "relaxed_in": "r²SCAN+rVV10", "starting_structure": "a calculated one from the Alexandria database"}}, "values": {"exfoliation_energy_meV_per_Å2": 10.8, "exfoliation_energy_meV_per_atom": 47, "layer_band_gap_eV": 0.19, "layer_gap_is_direct": null, "layer_least_direct_gap_within_one_spin_eV": 0.21, "layer_least_direct_gap_at": "k = (0, 0.5)", "layer_band_gap_hse06_eV": 1.08, "layer_band_gap_with_spin_orbit_eV": 0.23, "layer_ionisation_energy_eV": 6.71, "layer_electron_affinity_eV": 6.53, "layer_magnetic_order": "ferromagnetic", "layer_net_moment_μB_per_formula_unit": 2.0, "layer_thickness_between_outermost_nuclei_Å": 3.56, "layer_strain_when_freed_percent": {"least": -0.2, "greatest": 0.6}, "layer_spacing_in_the_crystal_Å": 5.78, "shortest_contact_between_layers_Å": 3.14}, "ground_state": {"method": "r²SCAN+rVV10", "program": "dft", "energy_above_hull_meV_per_atom": 30, "magnetic_order": "ferromagnetic", "kind_of_order_is_decided_in_this_method": false}, "notes_on_the_results": {"notes": ["The layer's gap comes out indirect, with its valence top at a point near k = (0.12, −0.5) and its conduction bottom at Γ, but by under 0.1 eV, too little for the method to settle.", "In HSE06, by the DFT code, at the same positions and without spin–orbit coupling, the layer's gap is 1.08 eV. The crystal's gap in HSE06 is 0.96 eV.", "In the DFT code's r²SCAN+rVV10, the layer's gap is 0.23 eV with spin–orbit coupling and 0.19 eV without. The gaps alone don't show whether it has inverted the bands. The run with the coupling was started with the spins along the layer's normal.", "The remaining notes are on the crystal's structure and ground state.", "The magnetic order is undecided, since the lowest states are too close to rank with confidence."]}, "run_times": {"this_property": ["r²SCAN+rVV10 single point, 10 runs (12 atoms, spin-polarised): from 10 s to 21 s (both of those: 140 k-points) on 16 vCPUs, summing to 2.5 min.", "r²SCAN+rVV10 relaxation in a fixed cell, 7 runs (12 atoms, spin-polarised): from 14 s (20 k-points, cell with vacuum, 7 steps) to 37 s (20 k-points, cell with vacuum, 6 steps) on 16 vCPUs, summing to 2.7 min.", "r²SCAN+rVV10 single point with band energies, 5 runs (12 atoms, spin-polarised, cell with vacuum): from 18 s (20 k-points, bands at 102 k-points) to 58 s (16 k-points, bands at 19 k-points) on 16 vCPUs, summing to 2.7 min.", "HSE06 single point with band energies (12 atoms, 6 k-points, bands at 3 k-points, spin-polarised, cell with vacuum): 22 s on 32 vCPUs (AMD EPYC).", "HSE06 single point with band energies, 5 runs (12 atoms, 32 k-points, spin-polarised): from 26 s (bands at 7 k-points) to 63 s (bands at 4 k-points) on 16 vCPUs, summing to 3.7 min.", "PBEsol+U single point, 5 runs (12 atoms, 12 k-points, spin-polarised): 6 to 9 s each on 4 vCPUs, summing to 37 s.", "PBEsol+U search for the lowest filling of the orbitals (12 atoms, 12 k-points, spin-polarised, light settings): 37 s on 4 vCPUs (AMD EPYC).", "r²SCAN+rVV10+SOC single point with band energies, 2 runs (12 atoms, 16 k-points, cell with vacuum): 26 s (bands at 19 k-points) and 35 s (with a search for the band edges over many further k-points) on 16 vCPUs (AMD EPYC).", "Together these used 3.7 vCPU-hours."]}}